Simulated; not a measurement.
{"subject": "a clean grain boundary", "material": "Mo (bcc)", "boundary": "Σ33 (554)[1-10] symmetric tilt boundary", "method": "Plane-wave PAW DFT in our DFT code, at 0 K, without vibrations or spin–orbit coupling. The cell is a periodic bicrystal of 62 atoms, with two equivalent boundaries about 12 Å apart. r²SCAN relaxed its atoms (to 0.01 eV/Å, from a shaken start in place of the program's test for saddles) and its third vector, with the other two held at r²SCAN's bulk lattice. The boundary's energy is the bicrystal's excess over the perfect crystal, on the same k-points in the plane. The work of separation is the energy to part one boundary into two faces in the same repeat, so it has no plastic work and no larger reconstruction. The faces are as the cut leaves them, and may keep part of the boundary. r²SCAN relaxed the faces on a coarser mesh, and their energy is on the bicrystal's. The values in PBEsol and RPBE are single points on r²SCAN's structures, scaled evenly to each method's own bulk volume. The bicrystal's mesh has 80 k-points, a Gaussian smearing of 0.15 eV is extrapolated to none, and the smooth cutoff's middle is 450 eV in r²SCAN, 450 eV in PBEsol and 450 eV in RPBE. The search for lower electronic states was on for these energies.", "search": "Potentials only proposed the structures. 1,072 trials, many with annealing, varied the grains' slide and the boundary's number of atoms, in repeats of up to 2 coincidence cells. Most ran on the learned potential NEP89, and the learned potential PET-MAD ranked the best. The first two searches, which were independent, ended on the same energy. r²SCAN relaxed 2 candidates, and this is the lowest that ended soundly, or the simplest within 0.003 J/m² plus 0.7% of it. The cut is the weakest that the potential found among 47 flat and wavy ones, with the two weakest compared in r²SCAN.", "lab_check": "This sort missed its lab check, of clean boundaries in metals. The median of three of our higher-energy boundaries stood for a polycrystal. The energies were measured hot, and ours are at 0 K. Works of separation are unchecked.", "our_tests": "These are of samples from all our crystals. Of 62 boundaries searched again, about three times as long and from other seeds, 4 fell by 3 to 5% in energy and no other by over 1%. In 30, grains 1.7 times as thick changed the energy by 1.3% on average (at most 6.5%), and the excess volume by 0.03 Å (10% of its mean). Relaxing 13 again, with no symmetry and the program's own tolerances and test for saddles, left 12 within 0.5%, while one grain of the other transformed. On six, VASP's r²SCAN was within 3% of our DFT code's in the work of separation, and in the energy within 4%, or 0.003 J/m² for a twin of 0.02.", "geometry": {"relation": "The upper grain is the lower one turned by 180° about the boundary's normal.", "disorientation_deg": 59.0, "lower_grain's_directions": {"x": "[1-10]", "y": "[22-5]"}, "r²SCAN_lattice_constants_A": [3.151, 3.151, 3.151], "in_series": ["symmetric tilt about [1-10], at 121.0° (the tilt angle, which is 0° on (001))"]}, "boundary_energy_J_m2": {"r²SCAN": 2.142, "PBEsol": 2.076, "RPBE": 1.904}, "work_of_separation_J_m2": {"r²SCAN": 4.37, "PBEsol": 4.69, "RPBE": 3.77}, "agreement": "The methods agree on the sign of the boundary's energy, and span 11% of r²SCAN's value. The methods agree on the sign of the work of separation, and span 21% of r²SCAN's value.", "r²SCAN_form": {"about": "A bond joins atoms within 3.8 Å. An atom is disturbed if its nearest shells, of twelve or more atoms, lie, as a root mean square, over a tenth of the shortest bond from their places in either grain. A hole's radius is the distance from its middle to the nearest nucleus. Counts are for one boundary.", "excess_volume_A3_per_A2": 0.27, "repeat_in_coincidence_cells": 1, "repeat's_area_A2": 40.3, "the_boundary's_plane_is": "no mirror or glide plane", "disturbed_atoms_per_nm2": 27.3, "net_bonds_missing_per_nm2": 14.9, "bonds_cut_in_separation_per_nm2": 54.6, "shortest_distances_A": {"bicrystal": {"Mo–Mo": 2.39}, "bulk": {"Mo–Mo": 2.73}}, "roomiest_hole's_radius_A": {"bicrystal": 2.17, "bulk": 1.76}}, "r²SCAN_sites": {"about": "The 12 most disturbed of the boundary's unlike sites, and then the bulk's.", "columns": ["element", "height_over_the_boundary_A", "in_each_repeat", "bonds", "shortest_bond_A", "mean_bond_A", "voronoi_volume_A3", "bader_charge_e"], "rows": [["Mo", 0.62, 1, 11, 2.39, 2.77, 15.0, -0.21], ["Mo", 0.76, 1, 12, 2.62, 2.87, 16.4, -0.13], ["Mo", -0.52, 1, 12, 2.5, 2.84, 15.6, -0.12], ["Mo", -0.58, 1, 14, 2.68, 3.01, 18.1, 0.13], ["Mo", -1.74, 1, 13, 2.39, 2.92, 15.1, -0.15], ["Mo", -1.87, 1, 12, 2.64, 2.86, 16.0, -0.11], ["Mo", 1.4, 1, 13, 2.62, 2.96, 17.2, 0.03], ["Mo", -0.9, 1, 14, 2.67, 3.04, 18.2, 0.09], ["Mo", 1.98, 1, 12, 2.5, 2.83, 15.5, -0.1], ["Mo", 0.99, 1, 16, 2.68, 3.08, 17.5, 0.12], ["Mo", -2.61, 1, 13, 2.66, 2.93, 17.1, 0.05], ["Mo", 2.62, 1, 14, 2.68, 2.96, 16.5, 0.06], ["Mo", "bulk", null, 14, 2.73, 2.91, 15.6, 0.0]]}, "r²SCAN_other_forms": [{"repeat_in_coincidence_cells": 2, "boundary_energy_J_m2": 2.212, "excess_volume_A3_per_A2": 0.27}], "r²SCAN_structure": {"about": "The relaxed bicrystal, in Cartesian Å. One boundary lies at z = 12.29, and the other at about 0.", "cell": [[4.456, 0.0, 0.0], [-2.228, 9.05, 0.0], [0.0, 0.0, 24.584]], "atoms": ["Mo -0.07 7.17 0.62", "Mo -0.04 1.88 0.76", "Mo 2.16 5.72 0.99", "Mo 2.17 0.63 1.40", "Mo -0.08 4.40 1.98", "Mo 2.16 8.27 2.29", "Mo 2.16 3.02 2.62", "Mo -0.07 6.89 3.09", "Mo -0.07 1.66 3.40", "Mo 2.15 5.50 3.83", "Mo 2.16 0.31 4.20", "Mo -0.07 4.14 4.60", "Mo 2.16 7.99 4.99", "Mo 2.16 2.75 5.35", "Mo -0.07 6.62 5.78", "Mo -0.07 1.39 6.14", "Mo 2.15 5.25 6.53", "Mo 2.15 0.02 6.94", "Mo -0.07 3.88 7.31", "Mo 2.16 7.71 7.72", "Mo 2.15 2.49 8.03", "Mo -0.07 6.35 8.50", "Mo -0.08 1.11 8.86", "Mo 2.16 4.99 9.24", "Mo -0.06 8.77 9.69", "Mo -0.08 3.60 9.99", "Mo 2.16 7.41 10.43", "Mo 2.14 2.23 10.55", "Mo -0.05 6.04 11.39", "Mo 0.00 0.72 11.71", "Mo 2.18 4.62 11.77", "Mo 2.30 1.88 12.91", "Mo 2.27 7.17 13.05", "Mo 0.07 3.33 13.28", "Mo 0.06 8.42 13.69", "Mo 2.31 4.65 14.27", "Mo 0.07 0.78 14.58", "Mo 0.07 6.03 14.91", "Mo 2.30 2.16 15.38", "Mo 2.29 7.39 15.70", "Mo 0.07 3.55 16.12", "Mo 0.07 8.74 16.49", "Mo 2.30 4.91 16.89", "Mo 0.07 1.06 17.28", "Mo 0.07 6.30 17.64", "Mo 2.30 2.43 18.07", "Mo 2.30 7.66 18.43", "Mo 0.07 3.80 18.82", "Mo 0.07 9.03 19.23", "Mo 2.30 5.17 19.60", "Mo 0.07 1.34 20.01", "Mo 0.07 6.56 20.32", "Mo 2.30 2.70 20.80", "Mo 2.31 7.94 21.15", "Mo 0.07 4.06 21.53", "Mo 2.29 0.28 21.98", "Mo 2.30 5.45 22.28", "Mo 0.07 1.64 22.72", "Mo 0.08 6.82 22.84", "Mo 2.28 3.01 23.68", "Mo 2.23 8.33 24.00", "Mo 0.05 4.43 24.06"]}, "run_times": ["search for the boundary's low forms, on the learned potential NEP89 (in LAMMPS) and the learned potential PET-MAD, 2 runs: 289 to 335 s each on 16 vCPUs (AMD EPYC).", "r²SCAN relaxation of the bulk, in our DFT code (1 atoms): 12 s on 16 vCPUs (AMD EPYC).", "r²SCAN relaxation of one form of the boundary, with single points of it and of the perfect crystal, in our DFT code (62 atoms): 237 s on 16 vCPUs (AMD EPYC).", "r²SCAN relaxation of one form of the boundary, with single points of it and of the perfect crystal, in our DFT code (130 atoms): 423 s on 32 vCPUs (AMD EPYC).", "r²SCAN single points of the bicrystal and the perfect crystal, in our DFT code (62 atoms): 649 s on 16 vCPUs (AMD EPYC).", "search for the weakest cut, on the learned potential PET-MAD (62 atoms): 46 s on 16 vCPUs (AMD EPYC).", "r²SCAN relaxation and single point of the cleaved cell, in our DFT code, 2 runs (62 atoms): 1,083 to 1,206 s each on 16 vCPUs (AMD EPYC).", "PBEsol relaxation of the bulk, in our DFT code (1 atoms): 13 s on 16 vCPUs (AMD EPYC).", "PBEsol single points of the bicrystal and the perfect crystal, in our DFT code (62 atoms): 376 s on 16 vCPUs (AMD EPYC).", "PBEsol single point of the cleaved cell, in our DFT code (62 atoms): 459 s on 16 vCPUs (AMD EPYC).", "RPBE relaxation of the bulk, in our DFT code (1 atoms): 13 s on 16 vCPUs (AMD EPYC).", "RPBE single points of the bicrystal and the perfect crystal, in our DFT code (62 atoms): 377 s on 16 vCPUs (AMD EPYC).", "RPBE single point of the cleaved cell, in our DFT code (62 atoms): 500 s on 16 vCPUs (AMD EPYC).", "r²SCAN single points of the bicrystal and the perfect crystal, in our DFT code (130 atoms): 1,252 s on 32 vCPUs (AMD EPYC)."]}